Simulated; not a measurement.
{"material": "Hf0.5Zr0.5O2 with Ga on 6.25% of the cation sites and compensating vacancies on 1.56% of the O sites, stress-free", "series": ["Hf0.5Zr0.5O2 with 2 X on cation sites and 1 anion vacancy, in a cell of 32 formula units, stress-free: the element X changes", "Fluorite oxides with 2 Ga on cation sites and 1 anion vacancy, in a cell of 32 formula units, stress-free: the host changes", "Hf0.5Zr0.5O2 with 2n Ga on cation sites and n anion vacancies, in a cell of 32 formula units, stress-free: the number n changes"], "method": "Plane-wave PAW DFT in our DFT code, with static nuclei, in a neutral periodic cell of 32 formula units, Hf15Zr15Ga2O63. Structures were searched with the learned potential PET-MAD, which also proposed the steps, and relaxed on r²SCAN+rVV10's forces at the k-point (¼, ¼, ¼). Values in r²SCAN, PBEsol and LDA are each relaxed again in that functional, on its own lattice, and HSE06's are single points on the r²SCAN+rVV10 structures. Energies, gaps and charges are taken on four k-points that include Γ, after a search for lower electronic states, which also tries spin in the main method, and in the others if the gap is narrow. A gap is between the last filled and the first empty level there, a defect's included. The smooth cutoff is centred at 570 eV, or 510 eV in HSE06. The cell's edges are free and its angles held. The polar phase's long axis is a, its polar and spacer layers alternate along b, and its polar axis is c. Space groups are those of the pure oxides. The starting state was tested for a plateau by relaxing its atoms further, towards 0.001 eV/Å, and then its cell if they moved, and any fall of over 0.5 meV per formula unit was kept. The reversed states and any minimum on a route weren't tested so. The cations are in one fixed quasi-random arrangement. Coordinations are Hoppe's effective ones, with their weighted bond lengths. The dopants' and vacancies' sites aren't searched again in the reversed state, so it can differ in energy. Uniform reversal is a climbing elastic band on which the rows of anions along c are held in step, as is the ions' net shift along a and b. The atoms are otherwise free. A barrier is its top over the starting state. That top wasn't tested for a second unstable direction, so a lower way may lie beside it. The polarisation is half the charge that a reversal moves along c, by Berry phases. Those phases, and the images' and the reversed state's energies, are at (¼, ¼, ¼). The steepest slope is the field along c at which the band's own path would run downhill throughout. Nothing is relaxed in a field, so it only estimates the intrinsic coercive field. Real films switch by nuclei and moving walls, at lower fields. The free path holds no atoms, and its barrier depends on the cell's size. It was searched with PET-MAD, on which its way between the saddles rests. The other methods have only the saddle that is highest in the main one.", "known_errors": ["The checks against measurements give mean differences, for r²SCAN+rVV10 unless another method is named. Our marks were set beforehand. A value's is in brackets, and changes between compositions or stresses have to be within 50% of their size, with 80% going the right way.", "The polarisation by the tetragonal route, against spontaneous ones inferred from Y-doped HfO2 films: 12% off on 3 values (mark 20%). This met our marks.", "That polarisation, against √3 times the remanent one of (111) HfO2 films with Ce, Y or Zr: 2.1 times as large on 5 values (mark 20%); the changes are 46% off; 2 of 2 go the right way. This missed our marks. A remanent value counts only the part of a film that is polar and switches.", "The steepest slope of a uniform reversal's energy against its polarisation, on the route where it's least, against the coercive fields along c of (111) HfO2 films with Ce, Y or Zr: 7.7 times as large on 5 values (mark 50%). This missed our marks. Films switch by nuclei and moving walls.", "Barriers have no measured values. Other dopants weren't checked, nor the effects of vacancies or strain.", "VASP's r²SCAN+rVV10 differs by 4% on 22 barriers (of 74 meV per formula unit on average).", "In undoped crystals, on 24 barriers (of 106 meV per formula unit on average), the differences from the RPA are 5% for r²SCAN+rVV10, 7% for r²SCAN, 5% for PBEsol, 9% for LDA and 12% for HSE06.", "The free path is searched twice, the second time harder, and the lower sound one is kept. ", "Our DFT code warns that the Berry phases' mesh is coarse, but 2×2×4 k-points changed 15 polarisations by 0.3% at most.", "Another quasi-random arrangement of the dopants changed 48 uniform barriers by 11% on average, and 37 meV per formula unit at most."], "starting_state": {"r²SCAN+rVV10": {"a_b_c_A": [5.243, 5.027, 5.06], "volume_per_cation_site_A3": 33.34, "by_element": {"Ga": {"coordination": 4.9, "bond_A": 1.963, "bader_charge_e": 2.01}, "Hf": {"coordination": 6.7, "bond_A": 2.128, "bader_charge_e": 2.73}, "Zr": {"coordination": 6.5, "bond_A": 2.136, "bader_charge_e": 2.69}, "O": {"coordination": 3.3, "bond_A": 2.121, "bader_charge_e": -1.35}}, "mean_anion_shifts_from_fluorite_A": {"tetragonal_along_a": 0.351, "polar_along_c": 0.246, "antipolar_along_c": 0.248}}, "gap_eV": {"r²SCAN+rVV10": 4.02, "HSE06": 5.14}}, "uniform_reversal": {"by the tetragonal structure": {"motion": "The threefold oxygens go back through their fluorite sites, and the same layers end polar.", "barrier_meV_per_formula_unit": {"r²SCAN+rVV10": 45.4, "r²SCAN": 42.5, "PBEsol": 43.1, "LDA": 44.3, "HSE06": 40.8}, "polarisation_uC_per_cm2": {"r²SCAN+rVV10": 44.7, "r²SCAN": 42.3, "PBEsol": 45.6, "LDA": 47.9}, "steepest_slope_as_a_field_there_and_back_MV_per_cm": {"r²SCAN+rVV10": [8.3, 4.9], "r²SCAN": [8.1, 4.7], "PBEsol": [8.4, 5.1], "LDA": [7.8, 5.3]}, "reversed_state's_energy_meV_per_formula_unit": {"r²SCAN+rVV10": 35.3, "r²SCAN": 33.3, "PBEsol": 32.4, "LDA": 36.3}, "r²SCAN+rVV10": {"tetragonal_minimum": "a distorted one, in which only 61% of the Hf and Zr that could have eight bonds keep them", "anions'_mean_travel_against_the_cations_A": 0.482, "effective_charge_of_an_anion_over_that_travel_e": -1.96, "images": {"charge_switched_uC_per_cm2": [0.0, 6.5, 13.2, 19.6, 25.1, 37.0, 48.1, 55.2, 63.9, 73.7, 77.8, 83.2, 89.4], "energy_meV_per_formula_unit": [0.0, 5.6, 17.0, 25.9, 28.3, 21.6, 16.3, 22.7, 36.9, 45.6, 44.3, 39.1, 35.3], "largest_force_left_eV_per_A": 0.03}}, "top": {"r²SCAN+rVV10": {"a_b_c_A": [5.244, 5.054, 5.065], "volume_per_cation_site_A3": 33.56, "by_element": {"Ga": {"coordination": 4.5, "bond_A": 1.943, "bader_charge_e": 2.01}, "Hf": {"coordination": 6.3, "bond_A": 2.117, "bader_charge_e": 2.73}, "Zr": {"coordination": 6.2, "bond_A": 2.122, "bader_charge_e": 2.69}, "O": {"coordination": 3.1, "bond_A": 2.11, "bader_charge_e": -1.35}}, "mean_anion_shifts_from_fluorite_A": {"tetragonal_along_a": 0.334, "polar_along_c": -0.146, "antipolar_along_c": -0.141}}, "gap_eV": {"r²SCAN+rVV10": 4.06, "HSE06": 5.19}}}, "with the layers changing roles": {"motion": "The spacer layers turn polar as the polar ones turn into spacers. Halfway is the Pbcn structure, or the tetragonal one where the antipolar shift vanishes.", "barrier_meV_per_formula_unit": {"r²SCAN+rVV10": 43.3, "r²SCAN": 41.3, "PBEsol": 42.4, "LDA": 43.1, "HSE06": 40.4}, "polarisation_uC_per_cm2": {"r²SCAN+rVV10": 45.0, "r²SCAN": 42.9, "PBEsol": 46.0, "LDA": 48.2}, "steepest_slope_as_a_field_there_and_back_MV_per_cm": {"r²SCAN+rVV10": [8.9, 6.6], "r²SCAN": [8.7, 6.1], "PBEsol": [8.0, 6.5], "LDA": [7.6, 6.8]}, "reversed_state's_energy_meV_per_formula_unit": {"r²SCAN+rVV10": 21.9, "r²SCAN": 20.6, "PBEsol": 21.1, "LDA": 24.2}, "antipolar_shift_near_halfway_A": {"r²SCAN+rVV10": 0.02, "r²SCAN": 0.02, "PBEsol": 0.02, "LDA": 0.02}, "r²SCAN+rVV10": {"anions'_mean_travel_against_the_cations_A": 0.486, "effective_charge_of_an_anion_over_that_travel_e": -1.96, "images": {"charge_switched_uC_per_cm2": [0.0, 3.4, 6.8, 9.8, 13.2, 17.1, 23.2, 30.7, 45.1, 55.8, 66.2, 71.2, 77.6, 84.0, 89.9], "energy_meV_per_formula_unit": [0.0, 1.6, 5.6, 9.4, 15.9, 22.1, 28.4, 28.9, 27.8, 37.1, 43.3, 41.7, 34.9, 26.2, 21.9], "largest_force_left_eV_per_A": 0.06}}, "top": {"r²SCAN+rVV10": {"a_b_c_A": [5.232, 5.053, 5.059], "volume_per_cation_site_A3": 33.44, "by_element": {"Ga": {"coordination": 4.6, "bond_A": 1.943, "bader_charge_e": 2.0}, "Hf": {"coordination": 6.2, "bond_A": 2.117, "bader_charge_e": 2.73}, "Zr": {"coordination": 6.2, "bond_A": 2.129, "bader_charge_e": 2.69}, "O": {"coordination": 3.1, "bond_A": 2.111, "bader_charge_e": -1.35}}, "mean_anion_shifts_from_fluorite_A": {"tetragonal_along_a": 0.316, "polar_along_c": -0.103, "antipolar_along_c": 0.113}}, "gap_eV": {"r²SCAN+rVV10": 4.18, "HSE06": 5.31}}}, "across the cation planes": {"motion": "The threefold oxygens go on through a plane of cations, by the Pbcm structure. That moves charge the opposite way to the other two routes.", "barrier_meV_per_formula_unit": {"r²SCAN+rVV10": 139.6, "r²SCAN": 153.0, "PBEsol": 140.1, "LDA": 136.1, "HSE06": 170.1}, "polarisation_uC_per_cm2": {"r²SCAN+rVV10": 71.3, "r²SCAN": 72.7, "PBEsol": 70.6, "LDA": 70.5}, "steepest_slope_as_a_field_there_and_back_MV_per_cm": {"r²SCAN+rVV10": [16.3, 14.6], "r²SCAN": [17.1, 15.3], "PBEsol": [16.3, 14.9], "LDA": [17.0, 15.7]}, "reversed_state's_energy_meV_per_formula_unit": {"r²SCAN+rVV10": 7.7, "r²SCAN": 7.2, "PBEsol": 6.5, "LDA": 7.2}, "r²SCAN+rVV10": {"anions'_mean_travel_against_the_cations_A": 0.747, "effective_charge_of_an_anion_over_that_travel_e": -2.02, "images": {"charge_switched_uC_per_cm2": [0.0, 7.7, 18.6, 33.3, 52.0, 73.6, 91.8, 108.5, 123.1, 134.6, 142.6], "energy_meV_per_formula_unit": [0.0, 8.4, 40.5, 83.1, 120.8, 139.5, 124.9, 89.9, 48.7, 16.9, 7.7], "largest_force_left_eV_per_A": 0.04}}, "top": {"r²SCAN+rVV10": {"a_b_c_A": [5.253, 4.963, 4.99], "volume_per_cation_site_A3": 32.52, "by_element": {"Ga": {"coordination": 5.1, "bond_A": 1.977, "bader_charge_e": 1.99}, "Hf": {"coordination": 6.2, "bond_A": 2.117, "bader_charge_e": 2.72}, "Zr": {"coordination": 6.2, "bond_A": 2.126, "bader_charge_e": 2.67}, "O": {"coordination": 3.1, "bond_A": 2.099, "bader_charge_e": -1.35}}, "mean_anion_shifts_from_fluorite_A": {"tetragonal_along_a": 0.365, "polar_along_c": 0.624, "antipolar_along_c": 0.624}}, "gap_eV": {"r²SCAN+rVV10": 3.82, "HSE06": 4.91}}}}, "easiest_uniform_route": {"r²SCAN+rVV10": "with the layers changing roles", "r²SCAN": "with the layers changing roles or by the tetragonal structure (within 2 meV)", "PBEsol": "with the layers changing roles or by the tetragonal structure (within 2 meV)", "HSE06": "with the layers changing roles or by the tetragonal structure (within 2 meV)"}, "lowest_free_path_found": {"search": "PET-MAD relaxed 14 paths, towards 3 reversed states. The one that was kept, by its r²SCAN+rVV10 top, began as the route with the layers changing roles, taken as a moving front. It has 2 high summits in PET-MAD, of which r²SCAN+rVV10 refined 1.", "barrier_meV_per_formula_unit": {"r²SCAN+rVV10": 30.1, "r²SCAN": 28.3, "PBEsol": 29.2, "LDA": 30.9, "HSE06": 26.6}, "r²SCAN+rVV10": {"barrier_eV_per_cell": 0.96, "barrier_over_the_lowest_uniform_one": 0.7, "rows_of_oxygen_at_the_top": {"under a fifth of the way": 1, "on their way": 5, "over four fifths of the way": 10}}, "top": {"r²SCAN+rVV10": {"a_b_c_A": [5.238, 5.045, 5.068], "volume_per_cation_site_A3": 33.48, "by_element": {"Ga": {"coordination": 4.3, "bond_A": 1.916, "bader_charge_e": 2.0}, "Hf": {"coordination": 6.5, "bond_A": 2.124, "bader_charge_e": 2.73}, "Zr": {"coordination": 6.3, "bond_A": 2.129, "bader_charge_e": 2.69}, "O": {"coordination": 3.2, "bond_A": 2.114, "bader_charge_e": -1.35}}, "mean_anion_shifts_from_fluorite_A": {"tetragonal_along_a": 0.332, "polar_along_c": -0.149, "antipolar_along_c": 0.162}}, "gap_eV": {"r²SCAN+rVV10": 4.11, "HSE06": 5.23}}}, "changes": {"from": "Hf0.5Zr0.5O2, stress-free", "the barrier to uniform reversal by the tetragonal structure, in meV per formula unit": {"r²SCAN+rVV10": -16.8, "r²SCAN": -18.6, "PBEsol": -16.1, "LDA": -12.6, "HSE06": -18.6, "methods_agree_on_the_sign": "yes"}, "the barrier to uniform reversal with the layers changing roles, in meV per formula unit": "Not compared, as the two cases' bands pass by different structures halfway.", "the barrier to uniform reversal across the cation planes, in meV per formula unit": {"r²SCAN+rVV10": -8.6, "r²SCAN": -8.8, "PBEsol": -12.3, "LDA": -12.2, "HSE06": -11.4, "methods_agree_on_the_sign": "yes"}, "the barrier on the lowest free path found, in meV per formula unit": {"methods_agree_on_the_sign": "yes", "note": "The two paths lead to different reversed states, by different routes, which the methods can rank differently."}, "the polarisation that reverses by the tetragonal structure, in μC/cm²": {"r²SCAN+rVV10": -9.1, "r²SCAN": -9.7, "PBEsol": -8.9, "LDA": -8.8, "methods_agree_on_the_sign": "yes"}, "the polarisation that reverses across the cation planes, in μC/cm²": {"r²SCAN+rVV10": 4.0, "r²SCAN": 4.2, "PBEsol": 3.6, "LDA": 3.8, "methods_agree_on_the_sign": "yes"}}, "r²SCAN+rVV10_structure_at_the_top_with_the_layers_changing_roles": {"cell_A": [[10.464, 0.0, 0.0], [0.0, 10.107, 0.0], [0.0, 0.0, 10.118]], "fractional_positions": {"Ga": "0.9991 0.0026 0.0147; 0.2331 0.5040 0.2726", "Hf": "0.0102 0.9964 0.5293; 0.9917 0.2493 0.7768; 0.0140 0.4965 0.5182; 0.9949 0.7598 0.2671; 0.2613 0.2625 0.5184; 0.2606 0.7405 0.5057; 0.4982 0.2525 0.2773; 0.4877 0.2586 0.7834; 0.5101 0.4979 0.0311; 0.5131 0.4945 0.5240; 0.4975 0.7481 0.2741; 0.7361 0.9951 0.7763; 0.7567 0.2492 0.0255; 0.7601 0.2502 0.5274; 0.7557 0.7554 0.0270", "Zr": "0.9966 0.2453 0.2631; 0.0072 0.5020 0.0216; 0.9781 0.7523 0.7673; 0.2409 0.0080 0.2687; 0.2575 0.0178 0.7543; 0.2572 0.2711 0.0365; 0.2433 0.5000 0.7702; 0.2591 0.7480 0.0305; 0.5008 0.9965 0.0284; 0.5051 0.9930 0.5229; 0.4839 0.7539 0.7755; 0.7460 0.9982 0.2741; 0.7521 0.4953 0.2748; 0.7399 0.4913 0.7758; 0.7555 0.7497 0.5200", "O": "0.1562 0.1328 0.1390; 0.0860 0.1114 0.3793; 0.1611 0.1179 0.6165; 0.0842 0.0882 0.8719; 0.1005 0.3755 0.1462; 0.1601 0.3801 0.3959; 0.1035 0.3663 0.6480; 0.1427 0.3735 0.8972; 0.1644 0.6138 0.1363; 0.0913 0.6226 0.3798; 0.1619 0.6120 0.6233; 0.0927 0.6408 0.8869; 0.0982 0.8730 0.1088; 0.1492 0.8675 0.3878; 0.1031 0.8771 0.6702; 0.4072 0.1454 0.1296; 0.3417 0.1276 0.3859; 0.4074 0.1281 0.6417; 0.3300 0.1560 0.8794; 0.3533 0.3995 0.1629; 0.4135 0.3606 0.4160; 0.3546 0.3789 0.6545; 0.3943 0.3923 0.9047; 0.4176 0.6530 0.1153; 0.3442 0.6182 0.3712; 0.4113 0.6330 0.6267; 0.3326 0.6449 0.8742; 0.3515 0.8883 0.1481; 0.4003 0.8673 0.3973; 0.3494 0.8767 0.6380; 0.3743 0.8907 0.8942; 0.6564 0.1107 0.1274; 0.5886 0.1095 0.3786; 0.6640 0.1046 0.6242; 0.5788 0.1047 0.8747; 0.6054 0.3653 0.1503; 0.6563 0.3677 0.3997; 0.6032 0.3607 0.6501; 0.6415 0.3615 0.9015; 0.6627 0.6093 0.1268; 0.5949 0.6110 0.3790; 0.6656 0.6036 0.6237; 0.5805 0.6047 0.8722; 0.6010 0.8660 0.1467; 0.6478 0.8667 0.3963; 0.6000 0.8628 0.6485; 0.6381 0.8630 0.8993; 0.9078 0.1225 0.1211; 0.8376 0.1424 0.3752; 0.9143 0.1364 0.6274; 0.8285 0.1458 0.8686; 0.8542 0.3732 0.1474; 0.9062 0.3829 0.3951; 0.8551 0.3775 0.6506; 0.8958 0.3827 0.8989; 0.9106 0.6335 0.1295; 0.8441 0.6428 0.3730; 0.9109 0.6341 0.6244; 0.8337 0.6384 0.8780; 0.8467 0.8684 0.1587; 0.9023 0.8856 0.3991; 0.8489 0.8807 0.6479; 0.8958 0.8877 0.9039"}}, "run_times": ["tighter r²SCAN+rVV10 relaxations of the phases in our DFT code, 13 runs (95 atoms): 74 to 222 s each on 8 vCPUs (Intel Xeon).", "one route's r²SCAN+rVV10 relaxations and elastic bands in our DFT code, with starts and steps from PET-MAD, 4 runs (95 atoms): 895 to 2,734 s each on 4 vCPUs (AMD EPYC).", "one route's r²SCAN+rVV10 relaxations and elastic bands in our DFT code, with starts and steps from PET-MAD (95 atoms): 1,279 s on 8 vCPUs (AMD EPYC).", "a search for paths with PET-MAD, and its r²SCAN+rVV10 saddles in our DFT code, 2 runs (95 atoms): 759 to 1,298 s each on 16 vCPUs (AMD EPYC).", "r²SCAN+rVV10 single points in our DFT code, with a search for lower electronic states and Bader charges (95 atoms): 1,031 s on 16 vCPUs (AMD EPYC).", "the phases, bands and saddle relaxed again in r²SCAN, in our DFT code, with steps from PET-MAD (95 atoms): 2,305 s on 8 vCPUs (AMD EPYC).", "tighter r²SCAN relaxations of the phases in our DFT code (95 atoms): 627 s on 8 vCPUs (Intel Xeon).", "r²SCAN single points in our DFT code, with a search for lower electronic states (95 atoms): 452 s on 16 vCPUs (AMD EPYC).", "the phases, bands and saddle relaxed again in PBEsol, in our DFT code, with steps from PET-MAD (95 atoms): 1,233 s on 8 vCPUs (AMD EPYC).", "tighter PBEsol relaxations of the phases in our DFT code (95 atoms): 239 s on 8 vCPUs (Intel Xeon).", "PBEsol single points in our DFT code, with a search for lower electronic states (95 atoms): 125 s on 16 vCPUs (AMD EPYC).", "the phases, bands and saddle relaxed again in LDA, in our DFT code, with steps from PET-MAD (95 atoms): 1,704 s on 8 vCPUs (AMD EPYC).", "tighter LDA relaxations of the phases in our DFT code (95 atoms): 203 s on 8 vCPUs (Intel Xeon).", "LDA single points in our DFT code, with a search for lower electronic states (95 atoms): 85 s on 16 vCPUs (AMD EPYC).", "HSE06 single points in our DFT code, with a search for lower electronic states (95 atoms): 76 s on one H200.", "r²SCAN+rVV10 single points in our DFT code, with a search for lower electronic states and Berry phases (95 atoms): 1,182 s on 16 vCPUs (AMD EPYC).", "r²SCAN single points in our DFT code, with a search for lower electronic states and Berry phases (95 atoms): 1,381 s on 16 vCPUs (AMD EPYC).", "PBEsol single points in our DFT code, with a search for lower electronic states and Berry phases (95 atoms): 273 s on 16 vCPUs (AMD EPYC).", "LDA single points in our DFT code, with a search for lower electronic states and Berry phases (95 atoms): 320 s on 16 vCPUs (AMD EPYC).", "r²SCAN+rVV10 single points in our DFT code, with a search for lower electronic states, 2 runs (95 atoms): 162 to 182 s each on 8 vCPUs (AMD EPYC)."]}